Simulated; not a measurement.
{"material": "amorphous Sb₂₅Te₃₈Se₃₇", "nominal_atomic_percent": {"Sb": 25.0, "Se": 37.0, "Te": 38.0}, "how_its_cells_were_made": "A learned potential (a NEP) cooled 6 melts of about 100 atoms (starting temperature 1200 K) at 0.7 K/ps, under 0.3 GPa, and another, PET-MAD, annealed them. VASP, in r²SCAN+rVV10 without spin, then relaxed each glass's atoms and volume at 0 K. The melts were cooled under a load, which was chosen to bring six trial glasses near their measured densities. So fast a quench leaves more disorder than a real glass has, and the composition may really crystallise or unmix.", "cells": 6, "density": {"method": "The volume that VASP's r²SCAN+rVV10 gave after the learned potential's quench.", "known_error": "It was about 4% under the measured density in 32 chalcogenide glasses and films.", "g_per_cm3": 5.45}, "thermal_conductivity": {"method": "Calculated by the harmonic theory of Allen and Feldman, in r²SCAN+rVV10 without spin, by our plane-wave PAW DFT code. That relaxed each cell's atoms again at its volume, to 0.003 eV/Å, and found its force constants by perturbation theory, at 300 eV and Γ. They were interpolated to 4×4×4 wavevectors, with the long-ranged forces of the Born charges. Those forces are left out in cells 1, 2, 5 and 6, and the levels there are smeared by 0.05 eV. A mode's diffusivity sums its couplings to the others by the heat flux, and we gave that sum's delta function a Gaussian's standard deviation of 0.28 to 0.31 meV, which is four spacings of the lower half of the modes. The modes have Bose–Einstein statistics, and the structure is frozen at every temperature. Anharmonicity, the long free paths of sound waves, any electrons' heat and a film's interfaces are left out.", "known_error": "It usually reads low, and it failed its check on changes. For about 35 chalcogenide glasses and films at room temperature, it gave a median of about 0.75 of the measured value, and 0.6 to 1.15 for eight in ten. Most bulk selenides read about 0.7, as did Ge₂Sb₂Te₅, the best-measured film, while one laboratory's films and two Te-rich glasses mostly read high. It followed the changes among bulk Ge–Ga–Se glasses, but among like tellurides it did worse than assuming none. Other temperatures are unchecked, and many such glasses soften or crystallise below 600 K.", "numerical_tests": "In tests on about ten chalcogenide cells, another k-point moved the value at 300 K by up to 4%, and the recommended 500 eV by about 1% at most. Leaving out the Born charges' forces lowered it by 2 to 6%. VASP's force constants, with our own sum, gave 7% more in one cell. Twice the atoms moved GeSe₂'s by −1 ± 3%.", "cautions": ["Some of these results are doubtful; see the notes after them."], "at_300_k_w_per_m_k": 0.153, "its_standard_error_over_the_cells": 0.005, "by_cell_at_300_k_w_per_m_k": {"1": 0.166, "2": 0.153, "3": 0.163, "4": 0.135, "5": 0.144, "6": 0.159}, "thermal_diffusivity_at_300_k_mm2_per_s": 0.125, "by_temperature_w_per_m_k": {"100 K": 0.142, "150 K": 0.149, "200 K": 0.151, "250 K": 0.152, "300 K": 0.153, "400 K": 0.154, "500 K": 0.154, "600 K": 0.154}, "notes_on_the_results": {"cautions": ["In cell 6, some interpolated modes away from Γ are imaginary, and are left out.", "Cell 6: Its response to a field was very uneven, or off by over 10% by the program's estimate, so it was run again without the field."]}}, "minimum_thermal_conductivity": {"method": "Cahill and Pohl's formula, for comparison, with the speeds of sound from Voigt's averages of VASP's r²SCAN+rVV10 elastic constants. For those a learned potential proposed how the ions follow a strain.", "known_error": "It reads high. For about 35 chalcogenides, the value at 300 K was a median 1.3 times the measured one, and 1.1 to 2.1 for eight in ten. Such cells' Young's moduli average about 14% under the measured ones, so the speeds are probably a little low.", "longitudinal_and_transverse_speeds_km_per_s": [2.22, 1.18], "at_300_k_w_per_m_k": 0.24, "at_high_temperature_w_per_m_k": 0.25}, "thermodynamics": {"method": "Our harmonic sums over the same r²SCAN+rVV10 modes of our DFT code, at constant volume.", "known_error": "They weren't checked against measurements. They leave out anharmonicity, expansion, the glass transition and the configurational entropy.", "heat_capacity_j_per_g_k": {"100 K": 0.187, "150 K": 0.208, "200 K": 0.217, "250 K": 0.222, "300 K": 0.224, "400 K": 0.227, "500 K": 0.228, "600 K": 0.229}, "vibrational_entropy_at_300_k_j_per_k_and_mole_of_atoms": 48.1, "zero_point_energy_mev_per_atom": 19.2}, "vibrations": {"method": "Our sums over the same harmonic r²SCAN+rVV10 modes and Allen–Feldman diffusivities of our DFT code, with the cells pooled. A participation ratio is 1 where all atoms share a mode's energy equally.", "known_error": "They weren't checked against measurements. In four cells of various glasses, VASP's wavenumbers agreed within about 5 cm⁻¹ (root mean square). So small a cell describes the lowest band poorly, and overstates a localised mode's participation ratio.", "columns": ["per cent of the modes", "their mean diffusivity in mm²/s", "per cent of the conductivity at 300 K", "their mean participation ratio at Γ", "per cent of the infrared intensity at Γ, by the Born charges of cells 3 and 4"], "by_wavenumber_per_cm": {"0 to 20": [3.6, 0.442, 13.1, 0.42, 0.9], "20 to 40": [12.1, 0.262, 26.0, 0.49, 3.7], "40 to 60": [14.8, 0.185, 22.4, 0.48, 6.8], "60 to 80": [14.3, 0.134, 15.7, 0.44, 10.0], "80 to 100": [11.3, 0.098, 9.0, 0.34, 10.8], "100 to 120": [7.2, 0.065, 3.7, 0.24, 8.7], "120 to 140": [6.0, 0.048, 2.3, 0.16, 11.2], "140 to 160": [7.1, 0.046, 2.6, 0.16, 15.7], "160 to 180": [8.1, 0.039, 2.5, 0.16, 11.9], "180 to 200": [6.8, 0.034, 1.8, 0.15, 12.3], "200 to 220": [6.5, 0.02, 1.0, 0.11, 6.1], "220 to 240": [1.9, 0.003, 0.0, 0.04, 1.8], "240 to 260": [0.1, 0.0, 0.0, 0.02, 0.2]}}, "run_times": ["r²SCAN+rVV10 relaxation, perturbation theory and Allen–Feldman sums in our DFT code, 4 runs (97 to 103 atoms): 1,125 to 3,453 s each on 16 vCPUs (AMD EPYC).", "r²SCAN+rVV10 relaxation, perturbation theory with a field and Allen–Feldman sums in our DFT code, 3 runs (97 to 103 atoms): 1,318 to 3,833 s each on 16 vCPUs (AMD EPYC)."]}